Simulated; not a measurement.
{"formula": "HgS", "space_group": "P3_221", "property": "piezoelectric response", "method": {"name": "r²SCAN+rVV10, from the Berry phases and stresses of strained cells, the Born charges and the vibrations at Γ, at 0 K, with the response to a field in r²SCAN", "program": "dft", "known_error": "In our tests of r²SCAN on three crystals like wurtzite, d₃₃ was 2 to 20% from the measured one, and a soft crystal's coefficients, or those whose electrons' and atoms' parts largely cancel, can be much further off."}, "notes": ["The coefficients are the independent ones of one domain, in Voigt's notation, with x along a and y in the plane of a and b. e is for a held strain, and d for a free crystal.", "The values leave out spin–orbit coupling.", "The remaining notes are on the crystal's structure and ground state.", "The gap in r²SCAN+rVV10 is typically 20 to 30% too narrow, by our tests."], "values": {"largest_longitudinal_e_C_per_m2": 0.28, "largest_longitudinal_d_pC_per_N": 17.7, "largest_shear_d_pC_per_N": 40.1, "size_of_hydrostatic_d_pC_per_N": 0.0, "largest_longitudinal_g_mV_m_per_N": 121, "largest_thickness_coupling_k2_percent": 1.4, "largest_shear_thickness_coupling_k2_percent": 7.0, "largest_clamped_film_e31f_C_per_m2": 0.52, "largest_harvesting_figure_GPa": 2.1, "e_C_per_m2": {"e11": 0.28, "e14": -0.2}, "d_pC_per_N": {"d11": 17.7, "d14": -27.6}, "elastic_constants_GPa": {"C11": 41.6, "C12": 11.0, "C13": 17.9, "C33": 51.7, "C44": 19.6, "C14": 9.6}}, "measured": ["Measured: C11 35 GPa (α, 300 K).", "Measured: C11 35 GPa (α (cinnabar)).", "Measured: C12 7.02 GPa (α (cinnabar), single crystal, constant electric field).", "Measured: C12 7.02 GPa (cinnabar, single crystal).", "Measured: C13 8.66 GPa (α (cinnabar), single crystal, constant electric field).", "Measured: C33 48.6 GPa (α, 300 K).", "Measured: C33 48.6 GPa (α (cinnabar)).", "Measured: C44 21.4 GPa (α (cinnabar), single crystal, constant electric field)."], "structure": {"cell": {"a": 4.161, "c": 9.533}, "sites": [["Hg", "3a", 0.277, 0, "2/3"], ["S", "3b", 0.5075, 0, "1/6"]], "relaxed_in": "r²SCAN+rVV10", "starting_structure": "a measured one from the Crystallography Open Database"}, "ground_state": {"method": "r²SCAN+rVV10", "program": "dft", "energy_above_hull_meV_per_atom": 0, "magnetic_order": "none"}, "notes_on_the_results": {"notes": ["The longitudinal e is largest in size along a, at +0.28 C/m². Of that, +0.09 comes from the electrons with the atoms held, and +0.19 from the atoms' shifts, to which the vibration at 110 cm⁻¹ (95% S, by kinetic energy) gives +0.21.", "A plate's most nearly longitudinal thickness vibration has a coupling k² of up to 1.4%, with the plate's normal along a. Along it, the static permittivity with the cell held is 14.8, and the stiffness against stretching is 42 GPa. A shear thickness vibration's k² is up to 7.0%, with the normal along (x, y, z) = (0.00, −0.89, 0.45).", "In a film that its substrate holds in the plane, the transverse coefficient e₃₁,f, which is the charge on its faces for a stretch in the plane, is up to 0.52 C/m² in size, with the film's normal along a. The harvesting figure e₃₁,f²/ε is up to 2.1 GPa, with the normal along a, where the film's relative permittivity is 15.0.", "In size, the largest longitudinal d is 17.7 pC/N, along a. The largest voltage coefficient g of a plate with electrodes on its faces, which is d over the free crystal's permittivity, both along its normal, is 121 mV m/N, along a. The largest shear coefficient of any cut is 40.1 pC/N in size, with the field along (x, y, z) = (0.00, −0.95, 0.33), and the shear in a plane that contains the field. The crystal isn't polar, so an equal pressure on all sides gives no polarisation."]}, "run_times": {"this_property": ["r²SCAN+rVV10 finite-difference Γ-point phonons with their ground state (6 atoms, 144 k-points): 67 s on 16 vCPUs (AMD EPYC).", "r²SCAN DFPT permittivity and Born charges with their ground state (6 atoms, 144 k-points, 192-point k-mesh for the field's response in a reduced basis): 6.3 min on 4 vCPUs (Intel Xeon).", "r²SCAN+rVV10 single point with Berry-phase polarisation, 5 runs (6 atoms, 256 k-points): 21 to 53 s each on 4 vCPUs, summing to 2.4 min.", "Together these used 53 vCPU-minutes."]}}